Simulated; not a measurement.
{"formula": "SrVO2(SeO3)F", "space_group": "Pbca", "property": "point defect", "of": {"defect": "F vacancy"}, "method": {"name": "r²SCAN supercell at one k-point, searched from several starting structures in PBEsol, corrected for its size, and set against HSE06's band edges", "program": "VASP 6.6.1, with our DFT code for the band edges and the permittivity, and pydefect 0.10.1 for the correction", "known_error": "Seven anion vacancies' levels were 0.6 eV from measured ones on average; formation energies were 0.5 eV off for Schottky and Frenkel pairs, nearly all in halides, and a like calculation of neutral oxygen vacancies was 0.8 eV off."}, "notes": ["Charges from +1 to −1 were calculated, in a supercell of 144 atoms whose images lie 12.7 Å apart. There, at one mean-value k-point, away from Γ, VASP relaxed six defect structures with PBEsol, and then, with r²SCAN, the best at each charge that the defect held. A relaxation stops, often at its first step in the second functional, once it is predicted to gain under 4 meV more in the first or 8 meV in the second, and that gain is counted. One that runs out of steps may have up to 50 meV left. The size correction (after Kumagai and Oba) uses a static permittivity of 7.0 to 12.9 by axis.", "The remaining notes are on the crystal's structure and ground state.", "In our tests on thirteen oxides of pentavalent V, the gap in r²SCAN was from 13% narrower than the measured one to 30% wider, and more often wider."], "caution": "Some of these results are doubtful; see the notes after them.", "structure": {"cell": {"a": 8.033, "b": 12.888, "c": 9.806}, "sites": [["Sr", "8c", 0.136, 0.1792, 0.2341], ["V", "8c", 0.0862, 0.5962, 0.9511], ["Se", "8c", 0.1707, 0.5915, 0.5542], ["O", "8c", 0.0484, 0.0158, 0.373], ["O", "8c", 0.1284, 0.6122, 0.391], ["O", "8c", 0.1363, 0.1545, 0.5692], ["O", "8c", 0.1859, 0.6684, 0.8428], ["O", "8c", 0.2288, 0.0387, 0.0575], ["F", "8c", 0.0982, 0.7011, 0.1061]], "relaxed_in": "r²SCAN", "starting_structure": "a measured one from the Crystallography Open Database"}, "values": {"stable_charges": null, "transition_levels": null, "formation_energy_with_fermi_level_at_valence_band_top_eV": null, "formation_energy_with_fermi_level_in_mid_gap_eV": null}, "ground_state": {"method": "r²SCAN", "program": "our DFT code", "energy_above_hull_meV_per_atom": 0, "magnetic_order": "none"}, "notes_on_the_results": {"notes": ["The band edges are HSE06's, by our DFT code, 4.5 eV apart. Aligned by the mean electrostatic potential, HSE06's valence-band top lies 0.66 eV below r²SCAN's, and its conduction-band bottom 0.56 eV above r²SCAN's, whose gap is 3.27 eV with the supercell's settings. Unless it is said below, a deep level stays put while those edges move, so its depth changes by that edge's shift.", "The defect's levels aren't settled, since at a charge of −1 a run didn't finish or didn't settle.", "The study goes on without counting those runs of the defect, so none of the numbers below is settled. That leaves no calculated state at a charge of −1, though one there may be stable. It may lie far lower, so any formation energy below may be far too high, and any charge beyond those that were calculated is a guess. As the Fermi level rises through the gap, the defect's charge goes from +1 to 0. (+1/0) lies 2.93 eV above the valence-band top and 1.56 eV below the conduction-band bottom. A missing state could only deepen the donor level.", "At a charge of +1, its nearest V (at first 2.04 Å away) moves about 0.15 Å outwards, and its nearest Sr (at first 2.46 Å away) moves about 0.1 Å outwards. At a charge of 0, with one unpaired electron and 83% of the atoms' spin on one V, its nearest V (at first 2.04 Å away) moves about 0.1 Å outwards, and its nearest Sr (at first 2.46 Å away) moves about 0.1 Å outwards.", "Formation energy, not settled: 0.81 eV with the Fermi level in mid-gap (−1.43 eV at the valence-band top and 1.49 eV at the conduction-band bottom), under the conditions of growth that favour the defect most, with a chemical potential, counted from the element at 0 K, of −3.09 eV for F, in equilibrium with elemental Se, solid Sr₂V₂O₄(SeO₃)₃ from the Materials Project and solid Sr₂V₂O₇ from the Materials Project. Under the conditions that favour it least, it costs 0.49 eV more. Where the energy is below zero, the defect would form until it had moved the Fermi level.", "At a charge of 0 the defect can capture a hole from the valence-band top, which frees 2.93 eV. Its luminescence isn't settled, since its levels aren't, so these numbers are only for information. The atoms then move, by 3.7 amu^½ Å in mass-weighted distance, and give 1.10 eV to phonons, so the emission peaks at 1.83 eV. Of that relaxation, 0.27 eV is the correction for the cell's size, mostly for the ions' polarisation beyond it. The motion and its forces are only those within the cell. By the forces that set off that motion, the phonons' mean energy is 65 meV, and so the Huang–Rhys factor is 17. That makes the band 0.63 eV wide at half its height in the cold, and 0.68 eV at 300 K. The two states' parabolas cross 0.76 eV up, which is the classical barrier to capture without light. Any error in HSE06's gap passes into these energies."]}, "run_times": {"this_property": ["Our DFT code, r²SCAN single point (72 atoms, 12 k-points): 19 s on 16 vCPUs (AMD EPYC).", "Our DFT code, HSE06 single point with band energies (72 atoms, 4 k-points, bands at 1 k-point): 4.0 min on 32 vCPUs (AMD EPYC).", "Our DFT code, r²SCAN single point with band energies (72 atoms, 24 k-points, bands at 4 k-points): 27 s on 16 vCPUs (AMD EPYC).", "Our DFT code, r²SCAN DFPT Γ-point phonons, permittivity and Born charges with their ground state (72 atoms, 12 k-points, further k-points of its own for the field's response): 7.2 min on 16 vCPUs (AMD EPYC).", "pydefect, finite-size charge corrections, 6 runs: 2 to 3 s each on 4 vCPUs, summing to 13 s.", "Its runs, timed or not, include those on the perfect crystal, and any on an element, but not those behind its hull of competing phases."]}}